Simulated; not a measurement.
{"material": "amorphous SiO₂/largely crystalline HfO₂ with an oxide layer of 75% Be and 25% Ta", "family": "dipole layers between amorphous silica and largely crystalline hafnia", "design": {"dopant": "Be", "codopant": "Ta", "share": 25}, "added_cations_1e14_per_cm2": {"Be": 5.44, "Ta": 1.81}, "method": "Learned potentials made this structure. NEP89 quenched the two films, and PET-MAD relaxed them, and then, with every mass set to 25 u, melted the middle of the stack at 5000 K, held it at 3200 K for 4.5 ps, cooled it to 1400 K in 9 ps and then to 100 K, and relaxed it. r²SCAN at 500 eV (PAW, Γ point, dipole correction) then relaxed it for up to 12 steps, towards 0.12 eV/Å. Atoms tagged 0 stayed where the potentials put them, and those tagged 2 moved as one body. The undoped stacks' and crystalline oxides' values were calculated beforehand in the DFT code, with the same PAW files. A threshold shift is the vacuum step of a blank, which is the same stack with a layer of HfO₂, less this stack's.", "check_against_measurements": "This method missed its check: for six elements, differences between mean shifts were 0.32 V off, where 0.25 was allowed and predicting no change gives 0.44. That supports a large change's direction, and not its size. The other quantities are unchecked. No measured shift was compared for Be.", "limits": "There is no silicon channel, gate metal or fixed charge, and the layer was put at the interface by hand. The potentials have no explicit long-range electrostatics. PET-MAD's energies favour large dipoles more than r²SCAN's do, so it probably exaggerates differences between layers. The slab's free faces can set its gap. The melt's height is fixed by an assumed volume for each oxide, which the added thickness mostly repeats.", "note": "This is one small glass. Its step scatters from glass to glass by 0.6 to 1.2 V, depending on the layer, so only the mean of many is a prediction. A state's shares are as the DFT code divides it among the atoms, and another division would give other shares.", "zero_of_the_shifts": "The blank only adds HfO₂ to HfO₂, which should shift nothing, yet its vacuum step lies 0.26 ± 0.05 V from that of the stack with no layer, for an unknown cause. So the zero of these shifts is unsure by about that much, and those from the blank were mostly more negative than the measured ones.", "threshold_shift_of_all_cells_V": {"mean": 0.172, "standard_error": 0.075, "cells": 128, "mean_from_the_stack_with_no_layer": 0.437}, "r2SCAN": {"vacuum_step_hafnia_less_silica_eV": -3.098, "slab_gap_eV": 2.91, "highest_filled_state_shares": {"O": 0.94, "Si": 0.04, "Hf": 0.0, "Be": 0.02, "Ta": 0.0}, "lowest_empty_state_shares": {"O": 0.37, "Si": 0.01, "Hf": 0.15, "Be": 0.01, "Ta": 0.46}, "threshold_shift_V": 1.321, "largest_force_left_eV_per_angstrom": 0.097, "dopants": {"Be": {"effective_coordination_number": 3.35, "oxygen_bond_angstrom": 1.588, "share_of_its_oxygens_on_Si": 0.6, "share_of_its_oxygens_on_Hf": 0.7}, "Ta": {"effective_coordination_number": 4.93, "oxygen_bond_angstrom": 1.917, "share_of_its_oxygens_on_Si": 0.4, "share_of_its_oxygens_on_Hf": 0.5}}, "Si_O_Si_bridges": 40, "oxygens_on_one_Si": 16, "O_O_bonds": 0}, "structure_from_the_learned_potentials": {"cell_angstrom": [10.5, 10.5, 29.0], "elements": "O O Si O Si Si Si O O O O Si O O O O O O O Si O Si O Si O Si Si O O Si O Si O O O O O Si O O Si O Si Si O O Si O O O O Si Si O O O Si O Si O O O O O O O O Si O Si Si O O O O O Hf O O Hf Hf Hf O O Hf O O O O O Hf O O Hf Hf Hf Hf O O O O O Hf O Hf O O O Hf O O O O O O O Hf Hf Hf Hf Hf O Hf Hf O O O O O O Hf O O Hf O O O Hf O O Hf O O O Be O Be O O Ta O Ta O O Be O Be O Be O O O Be", "tags": "1010111001001001011010101001001001000011101110100000010011100111011000101121211111112112222112121211112112212112222211111121211111112111122111111111111111111111111", "positions_angstrom": [[3.545, 1.167, 10.241], [4.858, 1.587, 7.9], [4.843, 6.698, 9.774], [4.294, 5.002, 6.978], [8.276, 10.081, 13.669], [4.024, 0.789, 11.742], [3.569, 5.454, 14.276], [9.667, 4.363, 6.383], [8.791, 8.791, 8.526], [7.776, 8.203, 16.907], [9.619, 6.216, 8.046], [8.195, 3.984, 7.004], [8.261, 4.584, 10.935], [8.882, 0.385, 5.431], [7.023, 5.058, 6.647], [7.933, 0.911, 12.826], [2.601, 3.229, 6.167], [4.091, 9.776, 12.3], [7.412, 2.156, 10.501], [2.325, 1.642, 6.268], [9.337, 0.013, 14.818], [7.65, 1.052, 6.277], [5.482, 1.453, 12.004], [9.894, 7.629, 8.782], [5.342, 8.502, 16.128], [5.708, 5.776, 7.235], [1.197, 8.036, 6.507], [9.15, 6.382, 12.624], [0.794, 8.129, 8.104], [0.125, 5.529, 6.952], [5.251, 8.046, 10.557], [8.999, 10.402, 8.532], [2.305, 1.253, 7.871], [2.059, 6.081, 14.261], [0.942, 1.291, 5.525], [7.701, 0.554, 7.829], [5.988, 5.991, 8.823], [3.509, 1.893, 8.777], [6.867, 9.941, 11.028], [8.974, 8.962, 12.705], [7.872, 5.859, 11.741], [0.524, 9.231, 5.654], [6.576, 8.382, 11.334], [1.526, 7.614, 14.233], [1.253, 2.615, 14.233], [8.339, 3.732, 8.6], [1.464, 1.288, 13.274], [3.242, 3.494, 8.787], [4.696, 9.592, 7.343], [5.389, 7.23, 6.574], [7.774, 2.646, 6.224], [4.857, 0.524, 6.642], [4.173, 8.086, 7.251], [10.155, 7.613, 10.443], [3.883, 7.493, 8.745], [3.593, 0.827, 5.659], [8.588, 3.244, 10.104], [6.033, 2.724, 14.669], [9.907, 7.745, 12.053], [1.544, 5.079, 7.612], [6.196, 0.616, 5.744], [0.874, 7.88, 12.784], [1.514, 0.048, 14.38], [2.892, 8.471, 14.79], [0.556, 6.672, 5.886], [9.369, 0.289, 10.032], [4.341, 5.606, 10.819], [10.387, 0.167, 6.011], [2.803, 8.039, 6.39], [2.924, 4.26, 7.382], [6.983, 1.001, 11.511], [10.269, 0.291, 7.622], [5.161, 2.824, 20.158], [8.533, 1.185, 20.707], [6.144, 4.648, 21.745], [2.013, 6.643, 17.33], [1.87, 6.395, 22.722], [5.021, 6.376, 20.364], [8.108, 5.055, 17.118], [1.238, 6.513, 19.088], [5.174, 2.353, 17.988], [4.851, 9.009, 14.019], [3.051, 1.621, 12.826], [8.582, 8.079, 20.766], [9.555, 1.146, 22.499], [7.617, 3.008, 19.205], [2.158, 9.714, 16.859], [6.143, 1.148, 21.752], [8.341, 2.896, 22.846], [3.199, 8.146, 22.683], [7.032, 6.4, 21.127], [6.964, 9.7, 14.614], [9.687, 9.962, 17.581], [1.87, 9.892, 22.725], [4.17, 8.146, 20.851], [7.033, 2.897, 21.127], [1.898, 2.939, 18.748], [8.339, 6.39, 22.842], [9.098, 3.512, 15.015], [9.805, 6.405, 18.553], [0.425, 8.127, 15.34], [3.352, 8.432, 18.92], [9.556, 4.646, 22.487], [5.794, 4.067, 17.138], [7.252, 4.027, 15.508], [3.195, 1.144, 22.673], [0.118, 2.888, 21.783], [3.595, 4.182, 18.632], [7.033, 9.898, 21.13], [8.55, 4.766, 20.719], [2.552, 6.348, 20.758], [8.338, 9.892, 22.852], [0.117, 6.394, 21.786], [0.117, 9.892, 21.795], [6.142, 8.148, 21.754], [0.83, 4.641, 23.559], [4.126, 4.619, 20.793], [4.158, 1.103, 20.905], [6.658, 6.522, 17.138], [9.13, 4.447, 18.735], [4.144, 2.49, 14.663], [1.342, 3.854, 16.914], [9.555, 8.146, 22.495], [8.909, 8.253, 18.721], [3.197, 4.648, 22.671], [4.033, 4.328, 13.181], [0.689, 1.235, 16.434], [2.63, 9.947, 20.855], [3.83, 2.173, 16.581], [7.273, 6.746, 19.069], [3.484, 7.908, 17.022], [5.107, 9.894, 20.347], [0.829, 1.146, 23.569], [8.46, 1.178, 18.565], [6.789, 5.922, 15.086], [4.571, 6.731, 14.041], [2.66, 2.945, 20.822], [1.868, 2.893, 22.72], [0.828, 8.14, 23.567], [0.561, 8.487, 19.241], [1.826, 10.101, 18.946], [4.146, 0.274, 14.839], [0.675, 4.448, 19.358], [3.438, 1.212, 18.944], [4.256, 4.801, 17.169], [7.598, 7.213, 10.856], [10.237, 1.28, 10.799], [10.041, 2.746, 10.448], [0.806, 1.256, 19.177], [0.19, 9.946, 15.956], [3.75, 4.54, 15.608], [0.201, 2.924, 15.849], [9.514, 2.731, 17.599], [0.571, 0.926, 12.058], [6.807, 9.057, 16.028], [6.324, 8.029, 12.928], [2.778, 10.146, 15.244], [7.686, 9.845, 19.222], [6.129, 6.49, 13.718], [6.474, 5.446, 12.546], [6.738, 1.205, 17.568], [4.677, 6.328, 17.384], [4.938, 5.002, 12.038]]}, "structure_after_r2SCAN": {"cell_angstrom": [10.5, 10.5, 29.0], "elements": "O O Si O Si Si Si O O O O Si O O O O O O O Si O Si O Si O Si Si O O Si O Si O O O O O Si O O Si O Si Si O O Si O O O O Si Si O O O Si O Si O O O O O O O O Si O Si Si O O O O O Hf O O Hf Hf Hf O O Hf O O O O O Hf O O Hf Hf Hf Hf O O O O O Hf O Hf O O O Hf O O O O O O O Hf Hf Hf Hf Hf O Hf Hf O O O O O O Hf O O Hf O O O Hf O O Hf O O O Be O Be O O Ta O Ta O O Be O Be O Be O O O Be", "tags": "1010111001001001011010101001001001000011101110100000010011100111011000101121211111112112222112121211112112212112222211111121211111112111122111111111111111111111111", "positions_angstrom": [[3.591, 1.214, 10.243], [4.858, 1.587, 7.9], [4.886, 6.765, 9.763], [4.294, 5.002, 6.978], [8.427, 10.292, 13.557], [4.078, 0.934, 11.74], [3.676, 5.732, 14.278], [9.667, 4.363, 6.383], [8.791, 8.791, 8.526], [7.973, 8.637, 16.812], [9.619, 6.216, 8.046], [8.195, 3.984, 7.004], [8.354, 4.727, 10.929], [8.882, 0.385, 5.431], [7.023, 5.058, 6.647], [8.077, 1.102, 12.698], [2.601, 3.229, 6.167], [4.109, 9.92, 12.286], [7.38, 2.332, 10.48], [2.325, 1.642, 6.268], [9.467, 0.26, 14.713], [7.65, 1.052, 6.277], [5.546, 1.562, 12.052], [9.894, 7.629, 8.782], [5.53, 8.835, 16.077], [5.708, 5.776, 7.235], [1.197, 8.036, 6.507], [9.22, 6.555, 12.634], [0.794, 8.129, 8.104], [0.125, 5.529, 6.952], [5.328, 8.15, 10.472], [8.999, 10.402, 8.532], [2.305, 1.253, 7.871], [2.163, 6.354, 14.297], [0.942, 1.291, 5.525], [7.701, 0.554, 7.829], [5.988, 5.991, 8.823], [3.509, 1.893, 8.777], [6.886, 10.092, 10.977], [9.093, 9.137, 12.64], [7.968, 6.01, 11.723], [0.524, 9.231, 5.654], [6.641, 8.52, 11.247], [1.646, 7.892, 14.228], [1.28, 2.922, 14.061], [8.339, 3.732, 8.6], [1.547, 1.56, 13.174], [3.242, 3.494, 8.787], [4.696, 9.592, 7.343], [5.389, 7.23, 6.574], [7.774, 2.646, 6.224], [4.857, 0.524, 6.642], [4.173, 8.086, 7.251], [10.222, 7.666, 10.436], [3.883, 7.493, 8.745], [3.593, 0.827, 5.659], [8.613, 3.356, 10.113], [6.216, 3.071, 14.627], [10.008, 7.887, 12.033], [1.544, 5.079, 7.612], [6.196, 0.616, 5.744], [0.968, 8.072, 12.776], [1.65, 0.36, 14.332], [3.018, 8.766, 14.759], [0.556, 6.672, 5.886], [9.368, 0.342, 10.025], [4.404, 5.736, 10.873], [10.387, 0.167, 6.011], [2.803, 8.039, 6.39], [2.924, 4.26, 7.382], [7.032, 1.143, 11.46], [10.269, 0.291, 7.622], [5.386, 3.319, 20.081], [8.755, 1.661, 20.625], [6.365, 5.15, 21.661], [2.204, 7.066, 17.326], [2.09, 6.896, 22.638], [5.23, 6.871, 20.301], [8.277, 5.501, 17.041], [1.398, 6.979, 19.057], [5.348, 2.772, 17.903], [4.977, 9.249, 13.947], [3.139, 1.859, 12.764], [8.803, 8.574, 20.686], [9.775, 1.647, 22.416], [7.852, 3.48, 19.142], [2.328, 10.13, 16.78], [6.363, 1.649, 21.668], [8.561, 3.397, 22.762], [3.42, 8.648, 22.599], [7.253, 6.902, 21.043], [7.091, 9.969, 14.48], [9.857, 10.416, 17.518], [2.09, 10.393, 22.641], [4.396, 8.652, 20.773], [7.254, 3.398, 21.043], [2.097, 3.412, 18.634], [8.559, 6.892, 22.758], [9.226, 3.914, 14.948], [9.983, 6.88, 18.479], [0.574, 8.453, 15.337], [3.603, 8.939, 18.833], [9.777, 5.148, 22.403], [5.986, 4.487, 17.084], [7.393, 4.436, 15.446], [3.416, 1.645, 22.589], [0.338, 3.389, 21.699], [3.805, 4.608, 18.552], [7.253, 10.399, 21.046], [8.772, 5.266, 20.634], [2.761, 6.84, 20.682], [8.559, 10.393, 22.769], [0.338, 6.895, 21.702], [0.337, 10.393, 21.711], [6.363, 8.649, 21.67], [1.05, 5.142, 23.476], [4.344, 5.109, 20.71], [4.374, 1.606, 20.831], [6.83, 6.965, 17.061], [9.326, 4.91, 18.63], [4.349, 2.746, 14.571], [1.537, 4.224, 16.791], [9.775, 8.648, 22.411], [9.092, 8.725, 18.627], [3.418, 5.149, 22.588], [4.113, 4.553, 13.212], [0.765, 1.626, 16.288], [2.85, 10.436, 20.778], [4.034, 2.507, 16.496], [7.458, 7.24, 18.995], [3.671, 8.31, 16.966], [5.329, 10.399, 20.277], [1.05, 1.648, 23.485], [8.671, 1.645, 18.471], [6.92, 6.326, 15.034], [4.668, 6.998, 13.978], [2.876, 3.433, 20.751], [2.089, 3.394, 22.636], [1.049, 8.642, 23.483], [0.768, 8.965, 19.176], [2.054, 10.559, 18.854], [4.305, 0.556, 14.764], [0.876, 4.911, 19.26], [3.66, 1.682, 18.88], [4.457, 5.221, 17.117], [7.671, 7.34, 10.817], [10.25, 1.35, 10.769], [10.046, 2.815, 10.458], [1.034, 1.719, 19.066], [0.335, 10.301, 15.869], [3.929, 4.892, 15.622], [0.356, 3.328, 15.719], [9.711, 3.196, 17.515], [0.663, 1.061, 12.001], [6.975, 9.417, 15.915], [6.42, 8.232, 12.856], [2.924, 10.466, 15.173], [7.873, 10.322, 19.14], [6.23, 6.765, 13.65], [6.574, 5.623, 12.563], [6.959, 1.691, 17.48], [4.857, 6.737, 17.363], [5.047, 5.172, 12.068]]}, "run_times": ["melt and quench of 2 cells with the learned potential PET-MAD, 64 runs (163 atoms): 3,108 to 7,064 s each on 4 vCPUs (AMD EPYC).", "r²SCAN relaxation, 128 runs (163 atoms): 104 to 1,560 s each on 16 vCPUs (AMD EPYC, Intel Xeon).", "HSE06 single point, 4 runs (163 atoms): 369 to 661 s each on 16 vCPUs (AMD EPYC, Intel Xeon)."]}